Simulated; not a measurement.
{"formula": "SrNi12Si6", "space_group": "R-3m", "property": "orbital make-up of the electronic states", "method": {"name": "r²SCAN, with Löwdin's projections of the states", "program": "our DFT code", "known_error": "In our tests on 61 crystals, our DFT code and VASP agreed within 0.05 eV on a centre and 1 point on a share nine times in ten, but another choice of orbitals often changes a share by 10 to 60% of itself, and typically moves a centre by 0.1 eV, or by 0.3 for an early metal's d and 0.7 for a metal's p."}, "notes": ["Our DFT code projects the states on free atoms' orbitals, made orthogonal by Löwdin's method, and our own script averages over energy, so counts and shares are approximate.", "A shell's centre is the mean energy of the middle 80% of its filled states, over all its element's atoms, and its marks are the means around their 10% and 90% points. Its count includes its share of the bonds, so a formally empty shell has one too.", "Energies are from the Fermi level, and states are counted down to −12 eV, or −17 for Si 3p. A shell may have gaps between its marks, so its centre is a mean and needn't be a level. Weight in a distant band can pull a mark far out, and the centre too.", "Densities of states are of both spins, and are converged to about 5%, except beside narrow peaks and in dips. Those at the Fermi level are averaged over about 0.1 eV, so beside a steep edge they take in its tail.", "The rest of the states lies in shells that aren't named, such as most elements' outer s, or in no orbital, as between the atoms. Most metals' empty p shells aren't projected on, so their neighbours' counts and shares take in part of that weight.", "The empty d shell of Sr is projected on for the shares, and not for the counts.", "The d shell of Sr is wide enough to take in part of the neighbours' states, so its weight at the Fermi level can be too high."], "structure": {"cell": {"a": 10.392, "c": 7.801}, "sites": [["Sr", "3a", 0, 0, 0], ["Ni", "18g", 0.3725, 0, 0.5], ["Ni", "18h", 0.0932, 0.9068, 0.3506], ["Si", "18h", 0.1454, 0.8546, 0.6094]], "relaxed_in": "r²SCAN", "starting_structure": "a calculated one from the Alexandria database"}, "values": {"filled_shells": {"Ni 3d": {"electrons_per_atom": 8.9, "centre_eV": -2.33, "lower_mark_eV": -4.2, "upper_mark_eV": -1.0}, "Si 3p": {"electrons_per_atom": 3.1, "centre_eV": -4.51, "lower_mark_eV": -7.1, "upper_mark_eV": -1.6}}, "states_at_the_fermi_level_per_eV_per_atom": 0.52, "mean_states_per_eV_per_atom_in_ranges_from_the_fermi_level": {"−1.5 to 0 eV": 1.03, "−0.3 to 0 eV": 0.43, "0 to 0.3 eV": 0.44, "0 to 1.5 eV": 0.34}, "shares_at_the_fermi_level_percent": {"Ni 3d": 61, "Si 3p": 22, "Sr 4d": 7, "the rest": 10}, "states_at_the_fermi_level_per_eV_per_atom_of_its_element": {"Sr 4d": 0.67, "Ni 3d": 0.51, "Si 3p": 0.36}}, "ground_state": {"method": "r²SCAN", "program": "our DFT code", "energy_above_hull_meV_per_atom": 86, "magnetic_order": "none"}, "notes_on_the_results": {"notes": ["Within 1.5 eV of the Fermi level the density of states, per eV and atom and averaged over about 0.1 eV, is highest (2.10) at the lower end of that range. Within 1.5 eV of the Fermi level it is lowest (0.21) at +1.30 eV."]}, "run_times": {"this_property": ["Our DFT code, r²SCAN single point with density of states, 2 runs (19 atoms, 6×6×6 k-mesh, 11×11×11 k-mesh for the density of states): 58 to 59 s each on 16 vCPUs (Intel Xeon).", "Of these, the runs added for the analysis of the shells (methods run: r²SCAN) used 15 vCPU-minutes.", "Of these, the runs added for the analysis of the Fermi level (methods run: r²SCAN) used 16 vCPU-minutes.", "A calculation may also rest on runs that weren't added for it."]}}